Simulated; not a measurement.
{"formula": "V2O3", "space_group": "C2/c", "property": "phonon spectrum", "method": {"name": "harmonic phonons by finite displacements in r²SCAN+U", "program": "The DFT code for the forces and phonopy 4.13 for the interpolation, with our own scripts for the force constants and sums", "known_error": "In our tests of r²SCAN on magnetic insulators, mostly with a U, the highest optical frequency at Γ, without any longitudinal shift, was typically 1% from the measured one and at worst 35% (17 crystals), and the entropy, which lacks the spins' part, up to 22% too low (4)."}, "notes": ["The force constants are from frozen waves at 16 distinct wavevectors, on a superlattice that is at least 11 Å across.", "The LO–TO splitting is from Born charges and ε∞ found by perturbation theory with PBEsol+U, on the crystal as relaxed in PBEsol+U, with a U of 2.4 eV on V, so the longitudinal modes and the highest frequency are less sure than the rest.", "The optical frequencies at Γ are without the shift of the longitudinal modes.", "The sums over the modes are given whether or not the crystal survives to each temperature, and leave out anharmonicity, thermal expansion and the spins' part.", "An instability between the calculated wavevectors could be missed, as could a weak one to a uniform strain.", "The Debye temperature is that of a Debye spectrum with the same mean frequency, and can lie far from the usual one, which rests on the sound waves.", "The dispersion's lines are in the reciprocal axes of the conventional cell, and run from Γ up to the wave that doubles the primitive cell. A point with * is interpolated, which is least sure for the lowest branches, and can make a real mode imaginary. At ζ = 0 the longitudinal modes have their shift for that direction.", "Wavevectors q are in the reciprocal axes of the conventional cell.", "The remaining notes are on the crystal's structure and ground state.", "In our tests on oxides, the gap in r²SCAN with a U missed measured ones by 0.5 eV on average, and was about as often too wide as too narrow.", "r²SCAN+U can choose the wrong magnetic order, or give one to a crystal that really has none."], "caution": "Some of these results are doubtful; see the notes after them.", "structure": {"cell": {"a": 8.631, "b": 5.074, "c": 5.545, "beta": 123.34}, "sites": [["V", "8f", 0.0955, 0.2469, 0.0482], ["O", "4e", 0, 0.0696, 0.25], ["O", "8f", 0.1527, 0.4, 0.7579]], "relaxed_in": "r²SCAN+U (U = 1 eV on V)", "starting_structure": "a measured one from the Crystallography Open Database"}, "values": {"has_imaginary_modes": false, "highest_frequency_cm-1": 696, "optical_frequencies_at_gamma_cm-1": [221, 233, 257, 269, 285, 291, 292, 334, 338, 342, 345, 346, 372, 416, 425, 457, 457, 459, 470, 490, 512, 554, 562, 573, 596, 614, 651], "highest_longitudinal_frequency_at_gamma_cm-1": 696, "frequencies_at_zone_boundary_cm-1": {"q = (1/2, 1/2, 1/2)": [130, 176, 194, 198, 222, 229, 229, 238, 271, 296, 304, 314, 354, 372, 382, 396, 407, 420, 461, 463, 479, 490, 497, 529, 531, 552, 609, 614, 651, 661], "q = (1, 0, 0)": [152, 163, 177, 207, 219, 229, 229, 259, 260, 298, 331, 334, 343, 360, 382, 398, 402, 410, 446, 465, 482, 486, 500, 528, 544, 555, 581, 616, 637, 672], "q = (1/2, 1/2, 0)": [152, 161, 171, 177, 205, 229, 273, 283, 304, 317, 321, 329, 329, 343, 343, 373, 390, 430, 447, 452, 482, 490, 498, 514, 563, 581, 619, 621, 628, 650], "q = (0, 0, 1/2)": [155, 155, 166, 166, 212, 212, 287, 287, 292, 292, 328, 328, 354, 354, 379, 379, 395, 395, 448, 448, 460, 460, 545, 545, 563, 563, 593, 593, 668, 668], "q = (1, 0, 1/2)": [157, 157, 168, 168, 212, 212, 289, 289, 312, 312, 313, 313, 345, 345, 363, 363, 424, 424, 454, 454, 470, 470, 517, 517, 545, 545, 602, 602, 682, 682]}, "dispersion_cm-1": {"(ζ, 0, 0)": {"ζ = 0": [0, 0, 0, 221, 233, 257, 269, 285, 291, 292, 338, 341, 342, 345, 359, 372, 416, 425, 457, 459, 465, 490, 512, 554, 562, 573, 596, 609, 614, 651], "ζ = 1/2": [91, 100, 184, 198, 232, 235, 248, 273, 284, 304, 319, 339, 345, 366, 368, 370, 390, 444, 449, 458, 482, 484, 512, 527, 552, 576, 579, 600, 650, 666], "ζ = 1": [152, 163, 177, 207, 219, 229, 229, 259, 260, 298, 331, 334, 343, 360, 382, 398, 402, 410, 446, 465, 482, 486, 500, 528, 544, 555, 581, 616, 637, 672]}, "(0, ζ, 0)": {"ζ = 0": [0, 0, 0, 221, 233, 257, 269, 285, 291, 292, 334, 338, 342, 345, 346, 376, 416, 425, 457, 457, 459, 470, 512, 544, 562, 573, 596, 611, 651, 657], "ζ = 1/2": [120, 148, 179, 201, 207, 240, 245, 245, 307, 308, 318, 338, 341, 355, 370, 371, 388, 426, 442, 462, 463, 479, 513, 517, 553, 573, 604, 627, 645, 656], "ζ = 1": [152, 163, 177, 207, 219, 229, 229, 259, 260, 298, 331, 334, 343, 360, 382, 398, 402, 410, 446, 465, 482, 486, 500, 528, 544, 555, 581, 616, 637, 672]}, "(0, 0, ζ)": {"ζ = 0": [0, 0, 0, 221, 233, 257, 269, 285, 291, 292, 338, 341, 342, 345, 372, 374, 416, 425, 457, 457, 459, 490, 512, 513, 554, 573, 596, 614, 651, 664], "ζ = 1/4*": [83, 83, 143, 211, 218, 235, 258, 271, 299, 321, 328, 334, 353, 358, 360, 379, 393, 422, 447, 458, 460, 476, 526, 537, 551, 571, 591, 606, 661, 665], "ζ = 1/2": [155, 155, 166, 166, 212, 212, 287, 287, 292, 292, 328, 328, 354, 354, 379, 379, 395, 395, 448, 448, 460, 460, 545, 545, 563, 563, 593, 593, 668, 668]}}, "density_of_states": {"bin_width_cm-1": 40, "percent_of_modes": [0, 0, 1, 4, 7, 8, 6, 9, 10, 9, 5, 10, 7, 6, 5, 5, 6, 0]}, "mean_frequency_cm-1": 389, "mean_frequency_by_element_cm-1": {"V": 287, "O": 456}, "debye_temperature_of_the_mean_frequency_K": 746, "widest_gap_cm-1": 0, "zero_point_energy_meV_per_atom": 72.3, "vibrational_free_energy_meV_per_atom": {"50 K": 72, "100 K": 72, "200 K": 66, "298 K": 54, "600 K": -19, "1000 K": -170}, "vibrational_entropy_J_per_K_mol_atoms": {"50 K": 0.3, "100 K": 2.2, "200 K": 8.7, "298 K": 15.2, "600 K": 30.0, "1000 K": 42.1}, "isochoric_heat_capacity_J_per_K_mol_atoms": {"50 K": 1.0, "100 K": 5.3, "200 K": 13.8, "298 K": 18.5, "600 K": 23.0, "1000 K": 24.2}, "isochoric_specific_heat_at_298_K_J_per_g_K": 0.617, "mean_on_site_force_constant_N_per_m": {"V": 289, "O": 213}, "rms_displacement_along_one_axis_at_298_K_Å": {"V": 0.058, "O": 0.068}, "rms_displacement_along_one_axis_at_0_K_Å": {"V": 0.037, "O": 0.052}, "rms_displacement_by_axis_at_298_K_Å": {"V": {"a": 0.057, "b": 0.058, "c": 0.056}, "O": {"a": 0.066, "b": 0.067, "c": 0.068}}}, "measured": ["Measured on V2O3 (α-Al2O3 type (trigonal), R-3c): Debye temperature 625.2 K (single crystal, 298 K, from elastic constants, from Hill average moduli, ultrasonic pulse).", "Measured on V2O3 (R-3c): Debye temperature 580 K.", "Measured on V2O3 (R-3c): heat capacity 103.3 J/(mol K) (298 K).", "Measured on V2O3 (R-3c): heat capacity 103.2 J/(mol K) (298.15 K, evaluated compilation).", "Measured on V2O3 (R-3c): heat capacity 103.2 J/(mol K), or 20.64 J/(K·mol of atoms) (298 K).", "Measured on V2O3 (R-3c): standard entropy 98.3 J/(mol K) (298.15 K, evaluated compilation).", "Measured on V2O3 (corundum, R-3c): standard entropy 23.5 cal/(mol K) (298.15 K).", "Measured on V2O3 (R-3c): standard entropy 98.3 J/(mol K), or 19.7 J/(K·mol of atoms) (298 K)."], "ground_state": {"method": "r²SCAN+U", "program": "dft", "energy_above_hull_meV_per_atom": 0, "magnetic_order": "antiferromagnetic"}, "notes_on_the_results": {"notes": ["The zone's boundary is listed only where a wave doubles the cell. The softest mode there has 74% of its kinetic energy on V and 26% on O. V moves furthest.", "The spectrum has no gap wider than 6 cm⁻¹.", "The forces are those of its calculated antiferromagnetic order at 0 K.", "Its d or f orbitals are ordered, and how its modes split depends on which of their states the search found.", "The remaining notes are on the crystal's structure and ground state.", "Against the structure on which the magnetic orders were first compared, the lowest one's relaxation strains the crystal by up to 2.5% and shifts atoms by up to 0.07 Å."]}, "run_times": {"this_property": ["r²SCAN+U single point, 167 runs (spin-polarised): from 19 s (20 atoms, 256 k-points) to 16 min (80 atoms, 64 k-points) on 16 vCPUs, summing to 15 h.", "PBEsol+U single point, 4 runs (20 atoms, spin-polarised): from 8 s (36 k-points, light settings) to 15 s (48 k-points) on 4 vCPUs, summing to 48 s.", "PBEsol+U single point, 2 runs (20 atoms, spin-polarised): 12 s (256 k-points) and 12 s (200 k-points) on 16 vCPUs (AMD EPYC).", "PBEsol+U search for the lowest filling of the orbitals, 2 runs (20 atoms, 18 k-points, spin-polarised, light settings): 8 to 72 s each on 4 vCPUs (Intel Xeon).", "PBEsol+U relaxation (20 atoms, 96 k-points, spin-polarised, 9 steps): 16 s on 16 vCPUs (AMD EPYC).", "PBEsol+U single point with band energies, 2 runs (20 atoms, 200 k-points, spin-polarised): 13 s (bands at 33 k-points) and 17 s (bands at 194 k-points) on 16 vCPUs (AMD EPYC).", "PBEsol+U DFPT permittivity and Born charges with their ground state (20 atoms, 120 k-points, 640-point k-mesh for the field's response in a reduced basis, spin-polarised): 5.0 min on 32 vCPUs (AMD EPYC).", "phonopy, phonon spectrum and thermal properties from given force constants (10 atoms): 6 s on 4 vCPUs (AMD EPYC).", "phonopy, phonon density of states from given force constants (10 atoms): 4 s on 4 vCPUs (AMD EPYC).", "phonopy, phonon dispersion from given force constants (10 atoms): 2 s on 4 vCPUs (AMD EPYC).", "Together these used 242 vCPU-hours."]}}